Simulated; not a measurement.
{"formula": "Ca2Fe2O5", "space_group": "Pbam", "property": "effective masses", "method": {"name": "r²SCAN+U without spin–orbit coupling or phonons, as the bare bands' conductivity masses, averaged over each edge's carriers at 300 K", "program": "The DFT code and BoltzTraP2 26.3.1", "known_error": "We have no test on magnets, whose masses depend strongly on the functional and the U."}, "notes": ["A carrier's mass is the harmonic mean over directions.", "The distance to the next band is the least at one k-point, among the states within 0.1 eV of the edge.", "The moments are held in their order, which a real crystal may have lost at 300 K. Another order, even of nearly the same energy, can halve or double a heavy mass.", "These masses can depend strongly on the U, and with the same U two codes differed by a quarter in one of our tests. Real carriers in such a crystal may hop as small polarons, which are left out.", "The remaining notes are on the crystal's structure and ground state.", "In our tests on oxides, the gap in r²SCAN with a U missed measured ones by 0.5 eV on average, and was about as often too wide as too narrow.", "r²SCAN+U can choose the wrong magnetic order, or give one to a crystal that really has none."], "values": {"electron_mass_mₑ": 1.7, "electron_masses_by_direction_mₑ": {"along c": 1.4, "along b": 1.7, "along a": 2.3}, "electron_density_of_states_mass_mₑ": 1.7, "effective_density_of_conduction_states_at_300_K_per_cm3": 5.5e+19, "distance_to_the_next_conduction_band_of_its_spin_eV": 0.16, "hole_mass_mₑ": 2.1, "hole_masses_by_direction_mₑ": {"along c": 0.79, "along b": 14, "along a": 17}, "hole_density_of_states_mass_mₑ": 9.2, "effective_density_of_valence_states_at_300_K_per_cm3": 7e+20, "distance_to_the_next_valence_band_of_its_spin_eV": 0.0}, "structure": {"cell": {"a": 5.365, "b": 10.072, "c": 3.967}, "sites": [["Ca", "4g", 0.2233, 0.1167, 0], ["Fe", "4h", 0.2469, 0.3614, 0.5], ["O", "2b", 0, 0, 0.5], ["O", "4g", 0.2208, 0.3832, 0], ["O", "4h", 0.0982, 0.6939, 0.5]], "relaxed_in": "r²SCAN+U (U = 2.5 eV on Fe)", "starting_structure": "a calculated one from the Alexandria database"}, "ground_state": {"method": "r²SCAN+U", "program": "dft", "energy_above_hull_meV_per_atom": 40, "magnetic_order": "antiferromagnetic"}, "notes_on_the_results": {"notes": ["The magnetic cell is twice as large as the crystal's primitive cell. That folds the bands, so the next band can be the same one, brought from another wavevector.", "The remaining notes are on the crystal's structure and ground state.", "The crystal lies 40 meV per atom above another structure of this formula, a measured one (COD 7229416) in space group Pnma."]}, "run_times": {"this_property": ["r²SCAN+U single point with band energies, 9 runs (36 atoms, 96 k-points, spin-polarised): from 18 s (bands at 2 k-points) to 2.4 min (bands at 190 k-points) on 16 vCPUs (AMD EPYC), summing to 15 min.", "BoltzTraP2, band interpolation and Boltzmann transport (36 atoms, 32 bands, 680 irreducible k-points): 32 s on 4 vCPUs (AMD EPYC).", "Together these used 4.1 vCPU-hours."]}}